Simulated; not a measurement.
{"formula": "Rh5PdPt6", "space_group": "Immm", "property": "Bader charges", "method": {"name": "r²SCAN, with Bader's analysis of the density", "program": "our DFT code", "known_error": "In our tests on over 100 crystals, our DFT code's and VASP's mean charges of an element differed by 0.01 e in the median, and by about 0.3 e at most, in perchlorates, where our DFT code's match a calculation with all the electrons."}, "notes": ["A Bader charge is not an oxidation state: in a salt it's usually smaller, and in an alloy it also counts how the atoms share the space.", "Our own script averages the atoms' charges, and gives any maximum of the density on a bond between two like atoms of a non-metal or metalloid to those atoms.", "Electrons between the atoms, as in an electride, count as an atom's unless the density has a maximum there.", "The values leave out spin–orbit coupling.", "The remaining notes are on the crystal's structure and ground state.", "The magnetic orders were compared without spin–orbit coupling, which is strong on Rh, and can change which is lowest.", "r²SCAN can give a metal moments that are too large, or that the real one lacks, and can choose the wrong order."], "values": {"mean_charges_e": {"Rh": 0.21, "Pd": 0.08, "Pt": -0.19}, "mean_basin_volumes_Å3": {"Rh": 13.6, "Pd": 13.8, "Pt": 15.8}}, "structure": {"cell": {"a": 3.874, "b": 7.816, "c": 11.644}, "sites": [["Rh", "2a", 0, 0, 0], ["Rh", "4i", 0, 0, 0.331], ["Rh", "4j", 0.5, 0, 0.168], ["Pd", "2d", 0.5, 0, 0.5], ["Pt", "4h", 0, 0.2527, 0.5], ["Pt", "8l", 0, 0.2486, 0.167]], "relaxed_in": "r²SCAN", "starting_structure": "a calculated one from the Alexandria database"}, "ground_state": {"method": "r²SCAN", "program": "our DFT code", "energy_above_hull_meV_per_atom": 12, "magnetic_order": "ferromagnetic"}, "notes_on_the_results": {"notes": ["The remaining notes are on the crystal's structure and ground state.", "Spin–orbit coupling takes the ground state's largest spin moment from 0.76 to 0.46 μB."]}, "run_times": {"this_property": ["Our DFT code, r²SCAN single point with Bader charges (12 atoms, 540 k-points, spin-polarised): 38 s on 16 vCPUs (AMD EPYC)."]}}